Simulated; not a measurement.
{"formula": "La2Au6Ga", "space_group": "P-3m1", "property": "optical response and colour of a metal", "method": {"name": "r²SCAN", "program": "dft", "known_error": "In our tests on 21 metals, its reflectance near 633 nm missed the measured one by 4 percentage points in the median, but by 19 to 28 in copper, TiN and AuAl₂, and in an earlier test by 38 in VN."}, "notes": ["The spectrum is that of independent particles, without local fields or spin–orbit coupling. The free electrons' damping isn't calculated, but taken as 0.1 eV. The transitions between bands are smeared by 0.1 eV, and their lifetimes, which would smooth peaks and dips, are left out.", "A reflectance is a flat surface's at normal incidence, and the colour is that of its mirror reflection in daylight. They and ε are means over polarisations. The film is free-standing and has that mean ε, and the sunlight is AM1.5G. The sphere is far smaller than the wavelength, and a value for a range is a mean over photon energy.", "r²SCAN puts the filled d bands of Au too high, so any transitions from them begin too low, in a true metal by some tenths of an eV. r²SCAN misplaces the f levels of La, so the transitions from or to them are unreliable.", "The lowest plasmon is taken as the first energy at which ε₁ rises through zero with an ε₂ under 2, or under 5 if that zero is sharp. The strongest peak of energy loss can lie far higher. Over 8 eV ε₁ often grazes zero, so the plasmon can be many eV wide, and another zero could have counted. Its energy hasn't been tested against measurement."], "values": {"unscreened_plasma_energy_of_free_electrons_eV": 4.43, "least_unscreened_plasma_energy_over_polarisations_eV": 4.31, "polarisation_of_plasmon_and_onset": "none, as they are those of the mean ε", "lowest_plasmon_eV": 11.35, "interband_onset_eV": null, "reflectance_percent": {"450 nm": 57, "550 nm": 64, "633 nm": 64, "650 nm": 64}, "permittivity_at_633_nm": {"ε1": -9.6, "ε2": 19}, "interband_ε2": {"0.5 eV": 111, "0.75 eV": 58, "1 eV": 39, "1.25 eV": 27, "1.5 eV": 23, "2 eV": 19, "3 eV": 5.4, "5 eV": 7.6}, "plasmonic_quality_−ε1/ε2_at_633_nm": 0.49, "colour_CIELAB": {"L*": 84, "a*": -3, "b*": 7, "C*": 8}, "sunlight_absorbed_by_an_opaque_piece_percent": 34, "daylight_through_a_10_nm_film_percent": 28, "width_of_hyperbolic_range_eV": 0.0, "absorption_of_a_small_sphere_in_water_um2_per_um3": {"400 to 700 nm": 26, "700 to 1350 nm": 4.7}, "mean_interband_ε2_from_800_to_2500_nm": 45}, "structure": {"cell": {"a": 6.339, "c": 5.609}, "sites": [["La", "2d", "1/3", "2/3", 0.1715], ["Au", "6i", 0.18, 0.82, 0.6879], ["Ga", "1a", 0, 0, 0]], "relaxed_in": "r²SCAN", "starting_structure": "a calculated one from the Alexandria database"}, "ground_state": {"method": "r²SCAN", "program": "dft", "energy_above_hull_meV_per_atom": 49, "magnetic_order": "none"}, "notes_on_the_results": {"notes": ["The free electrons' plasma energy is 4.43 eV (4.5 across c and 4.3 along c). The mean ε₁ first rises through zero at 3.24 eV, but with an ε₂ of 5.5 that is too damped to count as a plasmon. The lowest zero that is sharp, or has little loss, is the plasmon at 11.35 eV.", "Up to 8 eV, the mean ε₂ of the transitions between bands has a local peak of 9.3 at 4.3 eV. It is already over 1 at 0.3 eV, the lowest energy that is looked at, so no onset is given. A clear window, in which it stays under 1 just above the plasmon, is looked for only where the plasmon lies under 5 eV.", "At 633 nm, depending on the polarisation, it reflects 66% across c and 59% along c, a contrast of 7 points.", "Between 0.5 and 5 eV, a small sphere of it in water absorbs with its most prominent peak at 3.01 eV, where its cross-section for each volume is 55 μm² per μm³ and ε is −3.4 + 5.2i for the polarisation that absorbs most. The sphere's plasmon needs ε₁ near −3.5 and a small ε₂.", "From 4.09 eV to 4.62 eV, ε₁ is negative for one polarisation and positive for another, and that is the widest of several such stretches. But to count as hyperbolic it has to be larger in size than ε₂ in both, and no such range is 0.05 eV wide. Within that stretch it comes nearest at 4.46 eV, where ε is −1.0 + 7.7i across c and 1.6 + 12i along c."]}, "run_times": {"this_property": ["r²SCAN single point with independent-particle optics (9 atoms, 384 k-points, 157 bands, k·p interpolation between the k-points): 1.8 min on 4 vCPUs (AMD EPYC)."]}}